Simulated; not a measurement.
{"formula": "Mg3VO4", "space_group": "Cmmm", "property": "phonon spectrum", "method": {"name": "harmonic phonons by finite displacements in r²SCAN+U", "program": "The DFT code for the forces and phonopy 4.13 for the interpolation, with our own scripts for the force constants and sums", "known_error": "In our tests of r²SCAN on magnetic insulators, mostly with a U, the highest optical frequency at Γ, without any longitudinal shift, was typically 1% from the measured one and at worst 35% (17 crystals), and the entropy, which lacks the spins' part, up to 22% too low (4)."}, "notes": ["The force constants are from frozen waves at 10 distinct wavevectors, on a superlattice that is at least 11 Å across.", "Its magnetic state has less symmetry than its space group, as has any distortion that comes with it, which can split modes, and where it makes two kinds of one named point, the softer is listed.", "The LO–TO splitting is from Born charges and ε∞ found by perturbation theory with PBEsol+U, on the crystal as relaxed in PBEsol+U, with a U of 2.4 eV on V, so the longitudinal modes and the highest frequency are less sure than the rest.", "The optical frequencies at Γ are without the shift of the longitudinal modes.", "The sums over the modes are given whether or not the crystal survives to each temperature, and leave out anharmonicity, thermal expansion and the spins' part.", "An instability between the calculated wavevectors could be missed, as could a weak one to a uniform strain.", "The Debye temperature is that of a Debye spectrum with the same mean frequency, and can lie far from the usual one, which rests on the sound waves.", "The dispersion's lines are in the reciprocal axes of the conventional cell, and run from Γ up to the wave that doubles the primitive cell. A point with * is interpolated, which is least sure for the lowest branches, and can make a real mode imaginary. At ζ = 0 the longitudinal modes have their shift for that direction. The moments make some equivalent directions unlike. Each line is only one of those, and its indices don't say which.", "Wavevectors q are in the reciprocal axes of the conventional cell. After ≡ comes the shortest equivalent one.", "The remaining notes are on the crystal's structure and ground state.", "In our tests on oxides, the gap in r²SCAN with a U missed measured ones by 0.5 eV on average, and was about as often too wide as too narrow.", "r²SCAN+U can choose the wrong magnetic order, or give one to a crystal that really has none."], "caution": "The crystal's structure or ground state is in some doubt; see the notes after the results.", "values": {"has_imaginary_modes": false, "highest_frequency_cm-1": 684, "optical_frequencies_at_gamma_cm-1": [255, 259, 266, 269, 272, 293, 330, 339, 383, 401, 402, 411, 430, 433, 469, 479, 482, 494, 536, 545, 601], "highest_longitudinal_frequency_at_gamma_cm-1": 684, "frequencies_at_zone_boundary_cm-1": {"q = (1/2, 1/2, 0)": [165, 167, 188, 190, 254, 260, 284, 310, 323, 326, 370, 375, 379, 383, 390, 434, 451, 454, 464, 479, 517, 550, 653, 678], "q = (1, 0, 0) ≡ (0, 1, 0)": [184, 185, 199, 203, 260, 260, 271, 301, 308, 335, 358, 380, 390, 398, 419, 419, 434, 460, 475, 475, 543, 558, 604, 640], "q = (1, 0, 1/2)": [208, 244, 259, 264, 278, 280, 284, 291, 335, 337, 370, 399, 419, 427, 434, 459, 464, 468, 473, 515, 518, 537, 549, 584], "q = (1/2, 1/2, 1/2)": [212, 245, 276, 282, 284, 310, 317, 329, 329, 388, 394, 404, 409, 430, 430, 440, 442, 446, 480, 489, 521, 543, 551, 558], "q = (0, 0, 1/2)": [246, 260, 265, 266, 295, 324, 329, 338, 361, 363, 370, 406, 407, 417, 419, 438, 470, 480, 483, 490, 492, 497, 561, 586]}, "dispersion_cm-1": {"(ζ, 0, 0)": {"ζ = 0": [0, 0, 0, 255, 262, 266, 269, 272, 293, 330, 339, 383, 402, 411, 430, 433, 441, 479, 482, 490, 536, 545, 601, 684], "ζ = 1/4*": [80, 83, 127, 249, 252, 259, 263, 287, 295, 342, 353, 376, 396, 412, 434, 439, 442, 453, 473, 473, 516, 569, 621, 682], "ζ = 1/2*": [151, 159, 225, 228, 228, 245, 264, 286, 344, 347, 362, 375, 382, 392, 399, 421, 450, 451, 464, 493, 499, 578, 642, 667], "ζ = 3/4*": [190, 208, 209, 212, 226, 235, 286, 302, 330, 345, 352, 366, 380, 392, 412, 416, 441, 468, 472, 480, 519, 567, 633, 643], "ζ = 1": [184, 185, 199, 203, 260, 260, 271, 301, 308, 335, 358, 380, 390, 398, 419, 419, 434, 460, 475, 475, 543, 558, 604, 640]}, "(0, ζ, 0)": {"ζ = 0": [0, 0, 0, 255, 259, 266, 272, 273, 293, 330, 339, 387, 401, 402, 430, 433, 468, 469, 479, 494, 536, 539, 601, 679], "ζ = 1/4*": [52, 52, 85, 252, 258, 265, 269, 273, 289, 342, 343, 388, 401, 402, 431, 433, 460, 465, 478, 486, 535, 542, 605, 675], "ζ = 1/2*": [103, 104, 166, 242, 247, 263, 273, 274, 281, 350, 368, 388, 400, 401, 427, 432, 433, 460, 477, 480, 536, 547, 609, 664], "ζ = 3/4*": [150, 151, 225, 225, 236, 261, 274, 281, 289, 356, 367, 386, 396, 399, 412, 421, 434, 458, 476, 477, 545, 549, 607, 648], "ζ = 1": [184, 185, 199, 203, 260, 260, 271, 301, 308, 335, 358, 380, 390, 398, 419, 419, 434, 460, 475, 475, 543, 558, 604, 640]}, "(0, 0, ζ)": {"ζ = 0": [0, 0, 0, 258, 259, 266, 269, 272, 293, 330, 339, 383, 401, 411, 430, 433, 450, 469, 482, 494, 536, 545, 601, 656], "ζ = 1/8*": [83, 83, 124, 261, 273, 273, 275, 283, 314, 340, 365, 377, 394, 414, 432, 433, 466, 467, 472, 485, 530, 534, 591, 654], "ζ = 1/4*": [158, 160, 215, 268, 283, 285, 305, 322, 358, 366, 370, 376, 407, 420, 422, 439, 448, 451, 485, 495, 511, 513, 568, 643], "ζ = 3/8*": [219, 226, 243, 276, 300, 301, 333, 354, 356, 364, 382, 393, 398, 413, 419, 441, 460, 466, 487, 491, 494, 511, 546, 616], "ζ = 1/2": [246, 260, 265, 266, 295, 324, 329, 338, 361, 363, 370, 406, 407, 417, 419, 438, 470, 480, 483, 490, 492, 497, 561, 586]}}, "density_of_states": {"bin_width_cm-1": 40, "percent_of_modes": [0, 0, 1, 1, 3, 6, 11, 10, 8, 13, 13, 14, 8, 6, 3, 3, 2, 0]}, "mean_frequency_cm-1": 386, "mean_frequency_by_element_cm-1": {"Mg": 343, "V": 281, "O": 445}, "debye_temperature_of_the_mean_frequency_K": 741, "widest_gap_cm-1": 0, "zero_point_energy_meV_per_atom": 71.8, "vibrational_free_energy_meV_per_atom": {"50 K": 72, "100 K": 71, "200 K": 67, "298 K": 55, "600 K": -15, "1000 K": -163}, "vibrational_entropy_J_per_K_mol_atoms": {"50 K": 0.2, "100 K": 1.6, "200 K": 7.8, "298 K": 14.3, "600 K": 29.2, "1000 K": 41.3}, "isochoric_heat_capacity_J_per_K_mol_atoms": {"50 K": 0.6, "100 K": 4.5, "200 K": 13.8, "298 K": 18.7, "600 K": 23.1, "1000 K": 24.3}, "isochoric_specific_heat_at_298_K_J_per_g_K": 0.794, "mean_on_site_force_constant_N_per_m": {"Mg": 182, "V": 269, "O": 197}, "rms_displacement_along_one_axis_at_298_K_Å": {"Mg": 0.063, "V": 0.055, "O": 0.064}, "rms_displacement_along_one_axis_at_0_K_Å": {"Mg": 0.047, "V": 0.037, "O": 0.051}, "rms_displacement_by_axis_at_298_K_Å": {"Mg": {"a": 0.064, "b": 0.064, "c": 0.063}, "V": {"a": 0.053, "b": 0.053, "c": 0.058}, "O": {"a": 0.063, "b": 0.064, "c": 0.063}}}, "structure": {"cell": {"a": 6.017, "b": 8.494, "c": 2.976}, "sites": [["Mg", "2a", 0, 0, 0], ["Mg", "4f", 0.25, 0.25, 0.5], ["V", "2b", 0.5, 0, 0], ["O", "4h", 0.2414, 0, 0.5], ["O", "4i", 0, 0.2467, 0]], "relaxed_in": "r²SCAN+U (U = 1 eV on V)", "starting_structure": "a calculated one from the Open Quantum Materials Database"}, "ground_state": {"method": "r²SCAN+U", "program": "dft", "energy_above_hull_meV_per_atom": 6, "magnetic_order": "antiferromagnetic"}, "notes_on_the_results": {"notes": ["The zone's boundary is listed only where a wave doubles the cell. The softest mode there has 51% of its kinetic energy on V, 25% on O and 24% on Mg.", "The spectrum has no gap wider than 6 cm⁻¹.", "The forces are those of its calculated antiferromagnetic order at 0 K.", "The remaining notes are on the crystal's structure and ground state.", "The lowest calculated mixture of competing phases rests on the fitted energy of V, with which that metal's compounds are usually off by 0.1 eV for each of its atoms, and seldom by over 0.3. Alloys and other metal-rich compounds of V are left out in r²SCAN+U, and one of them might lower the mixture."]}, "run_times": {"this_property": ["r²SCAN+U single point, 102 runs (spin-polarised): from 9 s (16 atoms, 128 k-points) to 51 s (32 atoms, 64 k-points) on 16 vCPUs, summing to 44 min.", "PBEsol+U single point (16 atoms, 72 k-points, spin-polarised): 11 s on 4 vCPUs (AMD EPYC).", "PBEsol+U single point (16 atoms, 245 k-points, spin-polarised): 8 s on 16 vCPUs (AMD EPYC).", "PBEsol+U relaxation (16 atoms, 72 k-points, spin-polarised, 5 steps): 7 s on 16 vCPUs (AMD EPYC).", "PBEsol+U single point with band energies, 2 runs (16 atoms, 245 k-points, spin-polarised): 9 s (bands at 19 k-points) and 11 s (bands at 113 k-points) on 16 vCPUs (AMD EPYC).", "PBEsol+U DFPT permittivity and Born charges with their ground state (16 atoms, 100 k-points, 144-point k-mesh for the field's response in a reduced basis, spin-polarised): 2.2 min on 16 vCPUs (AMD EPYC).", "phonopy, phonon spectrum and thermal properties from given force constants (8 atoms): 3 s on 4 vCPUs (Intel Xeon).", "phonopy, phonon density of states from given force constants (8 atoms): 2 s on 4 vCPUs (Intel Xeon).", "phonopy, phonon dispersion from given force constants (8 atoms): 1 s on 4 vCPUs (Intel Xeon).", "Together these used 13 vCPU-hours."]}}